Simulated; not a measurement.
{"formula": "V3Se4", "space_group": "P6_3/m", "property": "magnetic ground state among collinear orders", "method": {"name": "r²SCAN", "program": "dft", "known_error": "On metals of V to Ni other than oxides and halides in our tests, it told rightly whether a magnet has a net moment or is an antiferromagnet in 82 of 96, made strong magnets' net moments 14% too large on average, and gave moments to 13 of 22 that have no magnetic order. Its competing phases and elements may have used one too. Put on one zero, their energies agreed within 0.13 meV per atom in nine of ten, but about one magnetic run in fifty ended in another state."}, "notes": ["The moments are spins alone, and a site's is that within a sphere whose radius is about 0.4 of its atom's shortest bond.", "A label such as Se2 counts that element's sites, in the structure's order.", "Without a U, r²SCAN can turn an insulating sulfide or selenide with moments into a metal, as r²SCAN did GaV₄S₈ in our tests, though most such metals had no gap in HSE06 either.", "r²SCAN can give a metal moments that are too large, or that the real one lacks, and can choose the wrong order.", "r²SCAN's large moments on V made several metals' volumes over 5% too large in our tests."], "caution": "Some of these results are doubtful; see the notes after them.", "values": {"magnetic_order": "antiferromagnetic", "kind_of_order_is_decided_in_this_method": true, "net_moment_μB_per_formula_unit": 0.0, "site_moments_μB": {"V": [1.92, -1.92, 1.87, -1.87, 1.77, -1.77], "Se2": [0.04, -0.04]}, "list_of_orders": [{"order": "the ground state's order (spins opposed in half of the V–V pairs at 3.21 Å, 2/3 at 3.26 Å, 1/3 at 4.89 Å and 2/3 at 6.88 Å)", "energy_meV_per_magnetic_atom": -111}, {"order": "spins opposed in half of the V–V pairs at 3.21 Å, 2/3 at 3.26 Å, 1/3 at 4.89 Å and 1/3 at 6.88 Å", "energy_meV_per_magnetic_atom": -106}, {"order": "spins opposed in half of the V–V pairs at 3.21 Å, none at 3.26 Å, all at 4.89 Å and none at 6.88 Å", "energy_meV_per_magnetic_atom": -66}, {"order": "spins opposed in all of the V–V pairs at 3.21 Å, 2/3 at 3.26 Å, 2/3 at 4.89 Å and 2/3 at 6.88 Å", "energy_meV_per_magnetic_atom": -53}, {"order": "parallel spins", "energy_meV_per_magnetic_atom": 0}]}, "structure": {"cell": {"a": 9.745, "c": 3.648}, "sites": [["V", "6h", 0.4878, 0.1289, 0.25], ["Se", "2c", "1/3", "2/3", 0.25], ["Se", "6h", 0.3501, 0.3049, 0.25]], "relaxed_in": "r²SCAN", "starting_structure": "a guess, made by putting other elements into another crystal's structure, and relaxing or resizing it with learned potentials"}, "ground_state": {"method": "r²SCAN", "program": "dft", "energy_above_hull_meV_per_atom": 51}, "notes_on_the_results": {"notes": ["By their coarse meshes of k-points, the list's energies can be several meV off.", "The crystal lies 51 meV per atom above another structure of this formula, a measured one (COD 1538612) in space group C2/m.", "Spins are opposed in half of the V–V pairs at 3.21 Å and in 2/3 at 3.26 Å.", "This is the lowest state found from 19 collinear starts. The list's distances and energies, per V, are from rougher runs with fewer k-points, on one structure close to the final one. With the two compared states relaxed and with the full k-points, this state lies 58 meV per V below parallel spins. The list leaves out further states, from −49 up.", "By our own fit to the orders' energies, the couplings compete. So a non-collinear order, which this search leaves out, is likely to be lower on the undistorted crystal, although this order's distortion can make up for that.", "In its magnetic order, a distortion strains the crystal by up to 1.0% and shifts atoms by up to 0.05 Å, which is averaged out in the structure that is given. Before that averaging, 1/3 of V has 6 Se at 2.49 to 2.64 Å, 1/3 has 6 Se at 2.49 to 2.67 Å and 1/3 has 6 Se at 2.49 to 2.66 Å."]}}